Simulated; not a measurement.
{"formula": "MnFeCo2", "space_group": "Imm2", "property": "plasma frequency and Fermi velocity", "method": {"name": "r²SCAN", "program": "The DFT code and BoltzTraP2 26.3.1", "known_error": "In our tests on 28 metals, its plasma frequencies missed the measured ones by 13% in the median and were mostly too high, most of all in the magnets Fe and FeSn, at 1.7 and 2.6 times the measured."}, "notes": ["BoltzTraP2 interpolated the bands from 639 irreducible k-points. The sums over the Fermi surface are at 300 K, without spin–orbit coupling. The plasma frequency is Drude's, unscreened. All electrons are taken to have one mean free path λ, which isn't calculated. Correlations that make electrons heavier are left out.", "These are the figures of the magnetic order that is given, and can change much with that order.", "The remaining notes are on the crystal's structure and ground state.", "r²SCAN puts the magnetic metals Cr, Fe and Co too low in energy beside many of their compounds, so one that has been made can seem unstable, most of all where that element is among its competing phases.", "r²SCAN can give a metal moments that are too large, or that the real one lacks, and can choose the wrong order."], "caution": "The crystal's structure or ground state is in some doubt; see the notes after the results.", "values": {"plasma_frequency_eV": 5.58, "rms_fermi_velocity_1e5_m_per_s": 5.99, "resistivity_times_mean_free_path_1e-16_ohm_m2": 11.4, "lowest_plasma_frequency_eV": 4.93, "highest_plasma_frequency_eV": 6.02, "resistivity_times_mean_free_path_along_best_axis_1e-16_ohm_m2": 9.26, "resistivity_times_mean_free_path_along_worst_axis_1e-16_ohm_m2": 13.6, "spin_polarisation_of_current_percent": 67}, "structure": {"cell": {"a": 2.864, "b": 4.021, "c": 8.185}, "sites": [["Mn", "2a", 0, 0, 0], ["Fe", "2b", 0, 0.5, 0.235], ["Co", "2a", 0, 0, 0.4927], ["Co", "2b", 0, 0.5, 0.7534]], "relaxed_in": "r²SCAN", "starting_structure": "a calculated one from the Alexandria database"}, "ground_state": {"method": "r²SCAN", "program": "dft", "energy_above_hull_meV_per_atom": 77, "magnetic_order": "ferromagnetic"}, "notes_on_the_results": {"notes": ["The plasma frequency is 6.02 eV along b, 5.74 along c and 4.93 along a, with a root mean square of 5.58.", "The resistivity times λ is 9.26 × 10⁻¹⁶ Ω m² along b, 12.2 along c and 13.6 along a, with a harmonic mean of 11.4.", "The mean plasma frequency is 5.09 eV for the majority spin and 2.27 eV for the minority spin, which add in squares. In these sums the two spins have 0.13 and 0.26 states per eV and atom, with root-mean-square velocities of 9.53 and 2.98 × 10⁵ m/s. With one relaxation time, the current's spin polarisation is 67%, in favour of the majority spin.", "The remaining notes are on the crystal's structure and ground state.", "The crystal's relaxation began in space group I-4m2 with 4 atoms in the primitive cell, and didn't keep that symmetry.", "Another structure of this formula, one from Alexandria in space group P4/mmm, lies 62 meV per atom below the crystal."]}, "run_times": {"this_property": ["r²SCAN single point with band energies, 3 runs (4 atoms, 4,608 k-points, spin-polarised): from 26 s (bands at 320 k-points) to 31 s (bands at 639 k-points) on 16 vCPUs (AMD EPYC), summing to 85 s.", "BoltzTraP2, band interpolation and Boltzmann transport, 2 runs (4 atoms, 8 bands): 13 s (249 irreducible k-points) and 15 s (639 irreducible k-points) on 4 vCPUs (AMD EPYC).", "Together these used 25 vCPU-minutes."]}}